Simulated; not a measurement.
{"stack_from_the_bottom_up": "Ru(0001) | about 10 Å of melt-quenched Ta2N | Ru(0001)", "subject": "The electrical resistance and the adhesion of a thin melt-quenched film between two conductors, as at the floor of a via in a chip's wiring.", "series": ["Conductors on both sides of about 10 Å of melt-quenched Ta2N (what changes is the conductor)", "Liners between two crystals of Ru(0001) (what changes is the liner, which is one sheet, a film of about 1 nm, or a few such films)"], "method": {"structure": "Plane-wave PAW r²SCAN in our DFT code, at 0 K, with a smooth cutoff centred on 510 eV and no spin–orbit coupling. The slab has 174 atoms and 76 Å², with vacuum beyond it and a dipole correction. Its crystals share one plane lattice, at which each bulk was relaxed along the normal. Each lead's outer planes keep that bulk's spacing, and the upper ones move as one block. The rest was relaxed with 12 k-points in the plane and 0.2 eV of Gaussian smearing, without spin.", "search": "The film's atoms were placed at random and heated to 5000 K between frozen leads, at a chosen density, on the learned potential PET-MAD-XS. It was cooled at once or within up to 7 ps (with every mass set to 40 u), and then briefly warmed to 700 K with the leads and its thickness free. Of 45 such quenches, PET-MAD picked the lowest that kept both leads whole and were nowhere much ordered, or else the least ordered. r²SCAN relaxed 3, which can order one further, and its lowest is given. So they're small samples of a very fast quench, chosen against order, and neither the film's lowest form nor a deposited film.", "resistance": "Landauer transmission at zero bias between two semi-infinite perfect crystals, from plane-wave PAW DFT in our DFT code, in r²SCAN, PBEsol and LAK (the meta-GGA of Lebeda, Aschebrock and Kümmel), all on one structure. The junction's potential comes from a slab of 306 atoms, with about 15 Å or more of each crystal, k-points that span 38 Å or more, a Gaussian smearing of 0.1 eV and no search for lower electronic states. Each crystal's potential comes from a bulk run of its own. The plane waves fade out smoothly around 510 eV in r²SCAN, 480 eV in PBEsol and 570 eV in LAK. The conductance per area, G, is averaged over the electrons' energies at 300 K, with the atoms at rest, and is summed over 74 inequivalent k-points in r²SCAN, on a fixed mesh of 12×12. With G₁ and G₂ the perfect crystals' ballistic conductances, the specific resistance is 1/G − (1/G₁ + 1/G₂)/2, a formula that takes the arriving electrons' directions to be randomised. 1 fΩ m² is 10⁻¹⁵ Ω m².", "adhesion": "The stack is parted at the weakest rigid cut that was found, which may run through the film, along one of its faces or just inside a lead. The rigid work of separation leaves each half's atoms as they were. The potentials ranked 56 partings, and r²SCAN their best 3. The relaxed work is the same cut's, and is lowered by any energy that the quenched film frees by rearranging, so that cut or another may relax to much less. The whole film is also parted rigidly from each lead, which strips off any of its light atoms that have bonded to that lead, and can leave one with no neighbour. Each half keeps the stack's plane lattice, and for the relaxed work was shaken and relaxed by r²SCAN, with no search for reconstructions. The energies are single points with 24 k-points and 0.15 eV of smearing, extrapolated to none, each with a search for lower electronic states, which tries other magnetic orders in r²SCAN only. PBEsol and RPBE use r²SCAN's structures, scaled evenly to their own mean volume of the two leads."}, "checks_and_errors": {"resistance": "This method missed its lab check. On sharp joins of 27 pairs of elemental metals, the main method differed from the resistances measured in cold, mostly sputtered multilayers by a factor of 1.8 on average, with 16 too high, and several off by over threefold. A magnet counted by a quarter of the sum of its two spins' resistances. Without the 4 pairs that mix most in those samples the mean factor was 1.6. Where two pairs' measurements differ by over 75%, it ordered them rightly 83% of the time. Through a layer of h-BN it was many orders of magnitude under the one measurement, whose transferred sheet may not have been in clean contact. We found no usable measurement for a conducting liner, a residue or a compound's join. As a second code, SIESTA with TBtrans repeated 88 of our smaller junctions in PBEsol, on the same structures and by the same formula. Of those, 53 had a liner or residue, and 81 were drawn at random. It gave no result on 2 more. It hadn't finished 2 more. Our DFT code's whole resistance differed from SIESTA's by a median 1.9%, and by at most 17%.", "adhesion": "Works of adhesion missed our lab check, on 12 similar pairs, nearly all with Cu. Clean cells at 0 K differed from the measurements, most of which were made hot, by 99% of their size on average (10 too high).", "our_tests_of_these_stacks": "In 12 stacks without a quenched film, longer leads with refined k-points moved the resistance by under 4%, but by 9% through graphene, and in eight denser k-points moved the work by under 1%. The other samples show how much the arrangement matters. No wider repeat or slower quench was tried.", "limits": "Each sample is one small periodic patch, whose atoms are at rest. Semilocal functionals can make an oxide or a nitride conduct too well."}, "layers_in_r²SCAN": {"lower Ru": {"crystal": "hcp", "surface_cells": 12, "principal_strains_in_the_plane_percent": [0.0, 0.0], "strain_along_the_normal_percent": 0.0}, "Ta2N": {"atoms": {"Ta": 36, "N": 18}, "atoms_per_nm2": 71.0, "range_of_their_heights_A": 7.99}, "upper Ru": {"crystal": "hcp", "surface_cells": 12, "principal_strains_in_the_plane_percent": [0.0, 0.0], "strain_along_the_normal_percent": 0.0, "least_angle_between_its_closest_rows_and_those_of_the_crystal_below_deg": 0}}, "resistance": {"by_method": {"r²SCAN": {"specific_resistance_fOhm_m2": 3.31, "conductance_per_fOhm_m2": 0.2567, "perfect_crystal's_ballistic_conductance_per_fOhm_m2": 1.69, "percent_of_channels_reflected": 84.8, "change_in_the_resistance_on_every_other_k_point_percent": -0.6}, "PBEsol": {"specific_resistance_fOhm_m2": 3.1, "conductance_per_fOhm_m2": 0.271, "perfect_crystal's_ballistic_conductance_per_fOhm_m2": 1.68, "percent_of_channels_reflected": 83.9, "change_in_the_resistance_on_every_other_k_point_percent": -0.5}, "LAK": {"specific_resistance_fOhm_m2": 3.48, "conductance_per_fOhm_m2": 0.2456, "perfect_crystal's_ballistic_conductance_per_fOhm_m2": 1.7, "percent_of_channels_reflected": 85.5, "change_in_the_resistance_on_every_other_k_point_percent": -0.7}}, "range_across_methods_as_percent_of_their_mean": 11.8, "what_it_adds_to_a_via_of_10_by_10_nm_in_r²SCAN_ohm": 33.1}, "adhesion": {"the weakest cut": {"rigid_work_of_separation_J_m2": {"r²SCAN": 4.67, "PBEsol": 4.85, "RPBE": 3.99}, "relaxed_work_of_separation_J_m2": {"r²SCAN": 3.6, "PBEsol": 3.85, "RPBE": 2.94}, "where": "The cut leaves 9 Ta + 3 N of the film below it and 27 Ta + 15 N above.", "work_functions_of_the_relaxed_faces_in_r²SCAN_eV": {"lower half": 4.53, "upper half": 3.94}}, "lower Ru | Ta2N": {"rigid_work_of_parting_the_whole_film_from_that_lead_J_m2": {"r²SCAN": 5.46, "PBEsol": 5.65, "RPBE": 4.7}}, "Ta2N | upper Ru": {"rigid_work_of_parting_the_whole_film_from_that_lead_J_m2": {"r²SCAN": 5.28, "PBEsol": 5.44, "RPBE": 4.51}}}, "other_samples": [{"r²SCAN_energy_over_the_given_form_J_m2": 0.031, "r²SCAN_specific_resistance_fOhm_m2": 2.85, "r²SCAN_rigid_work_of_separation_J_m2": 5.0, "r²SCAN_relaxed_work_of_separation_J_m2": 2.26, "notes": ["The film is disordered, apart from any layering.", "The cut leaves 19 Ta + 9 N of the film below it and 17 Ta + 9 N above.", "As the halves relaxed, 19 of the film's 54 atoms moved by over 0.5 Å, and the furthest went 1.6 Å."]}, {"r²SCAN_energy_over_the_given_form_J_m2": 0.291, "r²SCAN_specific_resistance_fOhm_m2": 2.78, "r²SCAN_rigid_work_of_separation_J_m2": 5.15, "r²SCAN_relaxed_work_of_separation_J_m2": 4.32, "notes": ["The film is partly ordered.", "The cut leaves the film whole, and tears 12 Ru from the upper lead (whose planes have 12).", "As the halves relaxed, 8 of the film's 54 atoms moved by over 0.5 Å, and the furthest went 1.2 Å."]}], "with_copper_for_comparison": {"Cu(111) | about 10 Å of melt-quenched Ta2N | Cu(111)": {"specific_resistance_fOhm_m2": {"r²SCAN": 2.77, "PBEsol": 2.63, "LAK": 2.91}, "rigid_work_of_separation_J_m2": {"r²SCAN": 2.93, "PBEsol": 3.08, "RPBE": 2.07}, "notes": ["The cut leaves the film whole, and tears 14 Cu from the lower lead (whose planes have 14)."]}}, "bonds_and_charges_in_r²SCAN": {"Ta2N": {"its_atoms": {"N": {"atoms": 18, "mean_bader_charge_e": -1.73}, "Ta": {"atoms": 36, "mean_bader_charge_e": 1.05}}, "their_neighbours": {"N-N": {"shortest_A": 2.61}, "N-Ru": {"shortest_A": 2.3, "within_2.59_A": {"for_each_atom": 0.1, "mean_A": 2.3}}, "N-Ta": {"shortest_A": 1.99, "within_2.59_A": {"for_each_atom": 5.2, "mean_A": 2.17}}, "Ta-N": {"shortest_A": 1.99, "within_2.59_A": {"for_each_atom": 2.6, "mean_A": 2.17}}, "Ta-Ru": {"shortest_A": 2.49, "within_3.48_A": {"for_each_atom": 1.6, "mean_A": 2.86}}, "Ta-Ta": {"shortest_A": 2.62, "within_3.48_A": {"for_each_atom": 8.9, "mean_A": 3.05}}}, "the_leads'_atoms_that_it_touches_beyond_that_range": {"Ru": {"atoms": 24, "mean_bader_charge_e": -0.29}}}, "the leads' deeper relaxed planes": {"lower Ru": {"Ru": {"atoms": 24, "mean_bader_charge_e": 0.01}}, "upper Ru": {"Ru": {"atoms": 24, "mean_bader_charge_e": 0.01}}}, "net_bader_charge_e_per_nm2": {"lower Ru": -4.7, "Ta2N": 8.9, "upper Ru": -4.2}}, "notes": ["The film is partly ordered: in its most ordered slice of 16 heavy atoms, the strongest Bragg peak off the normal has 0.87 of a lattice's amplitude, against 0.70 for random places.", "Of its 18 N atoms, the lower lead bonds to none and the upper to 1.", "As the halves relaxed, 8 of the film's 54 atoms moved by over 0.5 Å, and the furthest went 0.9 Å.", "r²SCAN found moments of up to 0.5 μB in the rigid lower half and 0.4 μB in the rigid upper half, counting the slab's far faces. The other methods' single points lost them, so those moments may be an artefact of r²SCAN."], "structure": {"about": "The relaxed slab. Its first 24 atoms and its next 24 are perfect crystal, which the lower and the upper lead continue.", "cell_A": [[9.3681, 0.0, 0.0], [-4.684, 8.113, 0.0], [0.0, 0.0, 43.0]], "atoms_A": [["Ru", 0.0, 0.0, 8.631], ["Ru", 0.0, 2.704, 8.631], ["Ru", 0.0, 5.409, 8.631], ["Ru", 4.684, 0.0, 8.631], ["Ru", 4.684, 2.704, 8.631], ["Ru", 4.684, 5.409, 8.631], ["Ru", -2.342, 6.761, 8.631], ["Ru", 2.342, 1.352, 8.631], ["Ru", 2.342, 4.057, 8.631], ["Ru", 2.342, 6.761, 8.631], ["Ru", 7.026, 1.352, 8.631], ["Ru", -2.342, 4.057, 8.631], ["Ru", -3.903, 6.761, 6.5], ["Ru", 0.781, 1.352, 6.5], ["Ru", 0.781, 4.057, 6.5], ["Ru", 0.781, 6.761, 6.5], ["Ru", 5.465, 1.352, 6.5], ["Ru", 5.465, 4.057, 6.5], ["Ru", -1.561, 5.409, 6.5], ["Ru", 3.123, 0.0, 6.5], ["Ru", 3.123, 2.704, 6.5], ["Ru", 3.123, 5.409, 6.5], ["Ru", 7.807, 0.0, 6.5], ["Ru", -1.561, 2.704, 6.5], ["Ru", 4.858, 0.018, 33.587], ["Ru", 0.174, 5.426, 33.587], ["Ru", 0.174, 2.722, 33.587], ["Ru", 0.174, 0.018, 33.587], ["Ru", 4.858, 5.426, 33.587], ["Ru", 4.858, 2.722, 33.587], ["Ru", 2.516, 1.37, 33.587], ["Ru", -2.168, 6.779, 33.587], ["Ru", -2.168, 4.074, 33.587], ["Ru", 7.2, 1.37, 33.587], ["Ru", 2.516, 6.779, 33.587], ["Ru", 2.516, 4.074, 33.587], ["Ru", 0.955, 6.779, 35.718], ["Ru", 0.955, 4.074, 35.718], ["Ru", 0.955, 1.37, 35.718], ["Ru", -3.729, 6.779, 35.718], ["Ru", 5.639, 4.074, 35.718], ["Ru", 5.639, 1.37, 35.718], ["Ru", 3.297, 0.018, 35.718], ["Ru", -1.387, 5.426, 35.718], ["Ru", -1.387, 2.722, 35.718], ["Ru", 7.981, 0.018, 35.718], ["Ru", 3.297, 5.426, 35.718], ["Ru", 3.297, 2.722, 35.718], ["Ru", -3.911, 6.761, 15.15], ["Ru", 0.772, 1.337, 15.04], ["Ru", 0.768, 4.03, 15.033], ["Ru", 0.73, 6.797, 14.846], ["Ru", 5.515, 1.338, 14.956], ["Ru", 5.511, 4.115, 14.903], ["Ru", -1.537, 5.323, 15.164], ["Ru", 3.027, 0.001, 15.131], ["Ru", 3.194, 2.656, 15.074], ["Ru", 3.018, 5.425, 14.983], ["Ru", 3.174, 8.053, 14.944], ["Ru", 7.771, 2.698, 15.076], ["Ru", 0.021, 0.007, 12.902], ["Ru", -0.012, 2.704, 12.901], ["Ru", -0.019, 5.39, 12.857], ["Ru", 4.641, 0.025, 12.831], ["Ru", 4.672, 2.703, 12.857], ["Ru", 4.655, 5.426, 12.874], ["Ru", -2.339, 6.745, 12.929], ["Ru", 2.334, 1.343, 12.926], ["Ru", 2.341, 4.022, 12.886], ["Ru", 2.344, 6.753, 12.842], ["Ru", 7.04, 1.351, 12.867], ["Ru", -2.33, 4.067, 12.889], ["Ru", -3.9, 6.764, 10.788], ["Ru", 0.779, 1.355, 10.769], ["Ru", 0.781, 4.05, 10.769], ["Ru", 0.772, 6.76, 10.758], ["Ru", 5.466, 1.356, 10.755], ["Ru", 5.467, 4.061, 10.761], ["Ru", -1.569, 5.414, 10.768], ["Ru", 3.103, -0.003, 10.765], ["Ru", 3.117, 2.696, 10.76], ["Ru", 3.12, 5.395, 10.756], ["Ru", 7.813, 0.0, 10.758], ["Ru", -1.56, 2.706, 10.765], ["Ru", 0.965, 6.825, 27.215], ["Ru", 0.976, 4.077, 27.201], ["Ru", 0.955, 1.358, 27.255], ["Ru", -3.697, 6.787, 27.227], ["Ru", 5.51, 4.068, 27.128], ["Ru", 5.689, 1.306, 27.288], ["Ru", 3.261, 0.035, 27.225], ["Ru", -1.372, 5.467, 26.953], ["Ru", -1.444, 2.73, 27.162], ["Ru", 3.308, 8.096, 27.026], ["Ru", 3.283, 5.48, 27.304], ["Ru", 3.26, 2.658, 27.281], ["Ru", 4.848, 0.016, 29.358], ["Ru", 0.154, 5.42, 29.293], ["Ru", 0.16, 2.709, 29.313], ["Ru", 0.17, 0.006, 29.326], ["Ru", 4.872, 5.435, 29.301], ["Ru", 4.867, 2.735, 29.337], ["Ru", 2.498, 1.358, 29.388], ["Ru", -2.148, 6.76, 29.347], ["Ru", -2.176, 4.088, 29.305], ["Ru", 7.222, 1.381, 29.357], ["Ru", 2.5, 6.803, 29.351], ["Ru", 2.5, 4.079, 29.351], ["Ru", 0.946, 6.771, 31.457], ["Ru", 0.943, 4.076, 31.456], ["Ru", 0.945, 1.372, 31.465], ["Ru", -3.728, 6.776, 31.456], ["Ru", 5.637, 4.078, 31.456], ["Ru", 5.641, 1.372, 31.459], ["Ru", 3.296, 0.009, 31.466], ["Ru", -1.389, 5.418, 31.441], ["Ru", -1.39, 2.737, 31.455], ["Ru", 7.986, 0.021, 31.448], ["Ru", 3.3, 5.43, 31.457], ["Ru", 3.299, 2.724, 31.458], ["N", 3.57, 8.082, 21.055], ["N", 4.313, 4.5, 17.588], ["N", 1.316, 4.787, 21.834], ["N", 6.006, 1.735, 23.897], ["Ta", 1.945, 7.729, 19.759], ["Ta", 0.871, 5.88, 17.152], ["Ta", 4.285, 4.455, 19.648], ["N", 2.5, 5.897, 24.237], ["Ta", -0.401, 1.877, 25.046], ["Ta", 2.081, 1.721, 23.713], ["N", 3.205, 0.167, 18.855], ["Ta", -3.066, 5.429, 17.441], ["N", 0.583, 2.014, 17.915], ["Ta", 0.443, 5.478, 24.924], ["N", 0.89, 3.428, 24.237], ["N", 6.951, 3.529, 21.98], ["Ta", 4.99, 3.463, 22.88], ["Ta", 3.088, 5.993, 22.158], ["Ta", 2.404, 0.365, 20.867], ["Ta", 7.265, 1.446, 22.245], ["Ta", 4.877, 7.023, 19.785], ["Ta", 7.844, 1.082, 17.322], ["Ta", 0.015, 1.799, 19.946], ["Ta", -1.976, 7.162, 24.594], ["N", -0.524, 3.917, 19.7], ["N", 5.94, 1.368, 20.668], ["Ta", 5.492, 2.863, 17.157], ["Ta", 1.474, 0.219, 17.572], ["Ta", 4.647, 0.803, 22.333], ["Ta", -1.253, 6.201, 19.44], ["Ta", 4.412, 1.391, 25.141], ["Ta", -0.305, 3.54, 22.522], ["N", 6.246, 5.302, 19.777], ["N", 1.053, 1.82, 21.794], ["Ta", 4.571, 6.292, 24.865], ["Ta", 2.641, 3.189, 21.449], ["Ta", 2.857, 3.973, 25.065], ["Ta", 2.07, 7.883, 24.716], ["Ta", 4.321, 1.771, 19.593], ["Ta", 6.87, 3.185, 19.889], ["Ta", -0.64, 3.695, 17.534], ["N", 0.933, 0.201, 24.579], ["Ta", 2.43, 3.516, 17.322], ["Ta", -0.056, 6.31, 22.026], ["Ta", 1.331, 4.912, 19.699], ["Ta", -2.395, 4.194, 24.866], ["N", 4.917, 4.18, 24.907], ["N", 0.057, 7.489, 24.118], ["N", -1.258, 5.314, 23.513], ["Ta", -4.43, 8.046, 22.644], ["Ta", 3.611, 6.388, 17.323], ["Ta", -2.874, 5.622, 21.98], ["N", 1.865, 7.634, 17.73], ["Ta", 4.557, 0.253, 17.234]]}, "run_times": ["r²SCAN relaxation of a bulk crystal, in our DFT code (2 atoms): 8 s on 8 vCPUs (AMD EPYC).", "r²SCAN relaxation of the bulk crystals on their common plane lattice, in our DFT code (2 atoms): 11 s on 8 vCPUs (AMD EPYC).", "melting and quenching of the film with the learned potentials PET-MAD-XS and PET-MAD (174 atoms): 1,752 s on 16 vCPUs (AMD EPYC).", "r²SCAN relaxation of the stack, in our DFT code, 3 runs (174 atoms): 84 to 113 s each on one H200.", "r²SCAN single point, in our DFT code, 28 runs (48 to 174 atoms): 38 to 360 s each on one H200.", "search for the weakest rigid cut with the learned potentials PET-MAD-XS and PET-MAD, 3 runs (174 atoms): 118 to 252 s each on 16 vCPUs (AMD EPYC, Intel Xeon).", "r²SCAN relaxation of one of the parted halves, in our DFT code, 7 runs (48 to 126 atoms): 9 to 69 s each on one H200.", "PBEsol relaxation of a bulk crystal, in our DFT code (2 atoms): 10 s on 8 vCPUs (AMD EPYC).", "PBEsol single point, in our DFT code, 9 runs (60 to 174 atoms): 20 to 79 s each on one H200.", "RPBE relaxation of a bulk crystal, in our DFT code (2 atoms): 10 s on 8 vCPUs (AMD EPYC).", "RPBE single point, in our DFT code, 9 runs (60 to 174 atoms): 21 to 79 s each on one H200.", "r²SCAN transmission in our DFT code, 3 runs (306 atoms): 199 to 222 s each on one H200.", "PBEsol transmission in our DFT code (306 atoms): 210 s on one H200.", "LAK transmission in our DFT code (306 atoms): 242 s on one H200."]}